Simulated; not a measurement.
{"formula": "SnP4", "space_group": "P2_1/c", "property": "Mössbauer parameters", "of": {"nucleus": "119Sn"}, "method": {"name": "r²SCAN", "program": "dft", "known_error": "In our tests its isomer shifts missed 27 measured ones by 0.12 mm/s on average, and its splittings were typically a quarter off, and too large for tin(II)."}, "notes": ["The parameters are for atoms at rest. Velocities are for the γ ray of 23.87 keV. The splitting has the sign of eQVzz, for the excited level's tabulated quadrupole moment Q of −132 mb (Stone, IAEA, INDC(NDS)-0833, 2021).", "The isomer shift is against CaSnO₃ or SnO₂, from the density at the nucleus by a straight line that is fitted to the measured shifts of 27 sites. How well it ranks similar crystals hasn't been tested.", "Spin–orbit coupling is left out, which can move the gradients at and beside Sn. In our tests it moved some heavy elements' by next to nothing, and Bi's in Bi₂Se₃ by over half."], "values": {"sites": {"Sn": {"isomer_shift_mm_per_s": 3.46, "quadrupole_splitting_mm_per_s": -0.8, "Vzz_1e21_V_per_m2": 9.1, "asymmetry": 0.58, "Vzz_axis": "at 86° to its shortest bond (to P)"}}}, "structure": {"cell": {"a": 5.835, "b": 4.794, "c": 8.042, "beta": 96.37}, "sites": [["Sn", "2a", 0, 0, 0], ["P", "4e", 0.2812, 0.2132, 0.7564], ["P", "4e", 0.4082, 0.6121, 0.0995]], "relaxed_in": "r²SCAN", "starting_structure": "a calculated one from the Alexandria database"}, "ground_state": {"method": "r²SCAN", "program": "dft", "energy_above_hull_meV_per_atom": 105, "magnetic_order": "none"}, "notes_on_the_results": {"notes": ["By Löwdin's projections, Sn's valence shell holds 1.81 s and 1.94 p electrons, of which the p orbital along the axis of Vzz holds 0.61 electrons, and the two across it 0.67 each on average. These counts move charge from anions to cations, so they compare only between sites with like neighbours, and to about 0.03 electron. In our tests an imbalance of under 0.2 electron followed the gradient poorly. In a few test crystals an s electron was worth about +3.6 mm/s of shift, and a p electron −0.4."]}, "run_times": {"this_property": ["r²SCAN single point with electric field gradients, 2 runs (10 atoms): 13 s (840 k-points) and 20 s (1,760 k-points) on 16 vCPUs (AMD EPYC).", "r²SCAN single point (10 atoms, 420 k-points): 12 s on 16 vCPUs (AMD EPYC).", "Together these used 12 vCPU-minutes."]}}